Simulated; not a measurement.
{"formula": "Rb2NiRh3F12", "space_group": "R-3m", "property": "electric field gradients and quadrupole couplings", "method": {"name": "r²SCAN+U (U = 2.4 eV on Ni)", "program": "our DFT code", "known_error": "In our tests on 74 crystals, none a known magnet or with a U, 83 quadrupole couplings lay typically 10% from the measured ones, but small ones can be far off, and in four salts with nearly degenerate d orbitals Fe's Mössbauer splittings were mostly 1.6 to 3 times too large."}, "notes": ["The gradients are for atoms at rest. Vzz is the tensor's principal value of largest size. A coupling is the size of eQVzz/h, for the isotope's tabulated quadrupole moment Q (Stone, IAEA, INDC(NDS)-0833, 2021). A site's number counts its element's sites in the structure's order.", "The gradient at Ni is less sure than the known error says. In our repeats of gradients over 0.3 × 10²¹ V/m² that passed our other checks, our DFT code's and VASP's sizes differed by over a quarter at 17 of 48 sites of Ni and 12 of 44 of Ir, against 4% of all others.", "The gradients are those of the magnetic state, whose order, uneven filling of the orbitals or slight distortion can give a site a gradient or an asymmetry that the structure's symmetry forbids. Where it makes a site's atoms differ, the largest is given. An NQR line leaves out the hyperfine field of that order, which would split it.", "The remaining notes are on the crystal's structure and ground state.", "r²SCAN+U can choose the wrong magnetic order, or give one to a crystal that really has none."], "caution": "Some of these results are doubtful; see the notes after them.", "values": {"sites": {"Rb": {"Vzz_1e21_V_per_m2": 0.07, "asymmetry": 0.0, "Vzz_axis": "along c", "isotope": "87Rb", "quadrupole_coupling_size_MHz": 0.211, "highest_NQR_line_MHz": 0.105}, "Ni": {"Vzz_1e21_V_per_m2": 0.7, "asymmetry": 0.0, "isotope": "61Ni", "quadrupole_coupling_size_MHz": 2.73, "highest_NQR_line_MHz": 1.37}, "Rh": {"Vzz_1e21_V_per_m2": 3.77, "asymmetry": 0.64}, "F1": {"Vzz_1e21_V_per_m2": 13.9, "asymmetry": 0.44}, "F2": {"Vzz_1e21_V_per_m2": 15.1, "asymmetry": 0.6}}}, "structure": {"cell": {"a": 7.391, "c": 17.79}, "sites": [["Rb", "6c", 0, 0, 0.3649], ["Ni", "3a", 0, 0, 0], ["Rh", "9d", 0.5, 0, 0.5], ["F", "18h", 0.1328, 0.8672, 0.9422], ["F", "18h", 0.135, 0.865, 0.1963]], "relaxed_in": "r²SCAN+U (U = 2.4 eV on Ni)", "starting_structure": "a calculated one from the Alexandria database"}, "ground_state": {"method": "r²SCAN+U", "program": "our DFT code", "energy_above_hull_meV_per_atom": 33, "magnetic_order": "ferromagnetic", "kind_of_order_is_decided_in_this_method": false}, "notes_on_the_results": {"notes": ["At Ni, Rh, F1 and F2, a coarser mesh of k-points may change the gradient by up to a quarter, or by 0.04 × 10²¹ V/m² where it is small.", "The remaining notes are on the crystal's structure and ground state.", "The magnetic order is undecided, since the lowest states are too close to rank with confidence.", "The electrons with a U may settle in several states, and this is the lowest that a search found in this cell.", "The ground state's Fermi level lies about 0.1 eV above a gap of about 1.1 eV, with 1 electron between them for every 18 atoms.", "The crystal comes out as a metal with its U, which suits insulators: a U favours moments, and an order of charges or orbitals that would open a gap can be missed."]}, "run_times": {"this_property": ["Our DFT code, r²SCAN+U single point with electric field gradients, 2 runs (18 atoms, spin-polarised): 47 s (7×7×7 k-mesh) and 79 s (9×9×9 k-mesh) on 16 vCPUs (Intel Xeon)."]}}